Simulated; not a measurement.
{"formula": "ScPd5Zn2", "space_group": "I4/mmm", "property": "plasma frequency and Fermi velocity", "method": {"name": "r²SCAN", "program": "The DFT code and BoltzTraP2 26.3.1", "known_error": "In our tests on 28 metals, its plasma frequencies missed the measured ones by 13% in the median and were mostly too high, most of all in the magnets Fe and FeSn, at 1.7 and 2.6 times the measured."}, "notes": ["BoltzTraP2 interpolated the bands from 161 irreducible k-points. The sums over the Fermi surface are at 300 K, without spin–orbit coupling. The plasma frequency is Drude's, unscreened. All electrons are taken to have one mean free path λ, which isn't calculated. Correlations that make electrons heavier are left out."], "values": {"plasma_frequency_eV": 3.79, "rms_fermi_velocity_1e5_m_per_s": 4.77, "resistivity_times_mean_free_path_1e-16_ohm_m2": 17.8, "lowest_plasma_frequency_eV": 3.51, "highest_plasma_frequency_eV": 4.3, "resistivity_times_mean_free_path_along_best_axis_1e-16_ohm_m2": 16.3, "resistivity_times_mean_free_path_along_worst_axis_1e-16_ohm_m2": 18.6}, "structure": {"cell": {"a": 4.063, "c": 14.408}, "sites": [["Sc", "2a", 0, 0, 0], ["Pd", "2b", 0, 0, 0.5], ["Pd", "8g", 0, 0.5, 0.1364], ["Zn", "4e", 0, 0, 0.2516]], "relaxed_in": "r²SCAN", "starting_structure": "a calculated one from the Alexandria database"}, "ground_state": {"method": "r²SCAN", "program": "dft", "energy_above_hull_meV_per_atom": 7, "magnetic_order": "none"}, "notes_on_the_results": {"notes": ["The plasma frequency is 3.51 eV in the ab plane and 4.30 along c, with a root mean square of 3.79. On their own k-mesh, these sums have 0.36 states per eV and atom at the Fermi level.", "The resistivity times λ is 18.6 × 10⁻¹⁶ Ω m² in the ab plane and 16.3 along c, with a harmonic mean of 17.8."]}, "run_times": {"this_property": ["r²SCAN single point with band energies, 2 runs (8 atoms, 400 k-points): 16 s (bands at 87 k-points) and 20 s (bands at 161 k-points) on 4 vCPUs (AMD EPYC).", "r²SCAN single point with band energies (8 atoms, 400 k-points, bands at 320 k-points): 13 s on 16 vCPUs (AMD EPYC).", "BoltzTraP2, band interpolation and Boltzmann transport, 2 runs (8 atoms, 4 bands): 8 s (87 irreducible k-points) and 8 s (161 irreducible k-points) on 4 vCPUs (AMD EPYC).", "Together these used 6.9 vCPU-minutes."]}}